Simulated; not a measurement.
{"formula": "Mg2Pt4Al3", "space_group": "Cmce", "property": "optical response and colour of a metal", "method": {"name": "r²SCAN", "program": "dft", "known_error": "In our tests on 21 metals, its reflectance near 633 nm missed the measured one by 4 percentage points in the median, but by 19 to 28 in copper, TiN and AuAl₂, and in an earlier test by 38 in VN."}, "notes": ["The spectrum is that of independent particles, without local fields or spin–orbit coupling. The free electrons' damping isn't calculated, but taken as 0.1 eV. The transitions between bands are smeared by 0.1 eV, and their lifetimes, which would smooth peaks and dips, are left out.", "A reflectance is a flat surface's at normal incidence, and the colour is that of its mirror reflection in daylight. They and ε are means over polarisations. The film is free-standing and has that mean ε, and the sunlight is AM1.5G. The sphere is far smaller than the wavelength, and a value for a range is a mean over photon energy.", "The lowest plasmon is taken as the first energy at which ε₁ rises through zero with an ε₂ under 2, or under 5 if that zero is sharp. The strongest peak of energy loss can lie far higher. Over 8 eV ε₁ often grazes zero, so the plasmon can be many eV wide, and another zero could have counted. Its energy hasn't been tested against measurement."], "values": {"unscreened_plasma_energy_of_free_electrons_eV": 4.31, "least_unscreened_plasma_energy_over_polarisations_eV": 3.82, "polarisation_of_plasmon_and_onset": "along c", "lowest_plasmon_eV": 17.71, "interband_onset_eV": null, "reflectance_percent": {"450 nm": 54, "550 nm": 62, "633 nm": 67, "650 nm": 68}, "permittivity_at_633_nm": {"ε1": -11, "ε2": 14}, "interband_ε2": {"0.5 eV": 108, "0.75 eV": 75, "1 eV": 53, "1.25 eV": 34, "1.5 eV": 25, "2 eV": 14, "3 eV": 10, "5 eV": 5.8}, "plasmonic_quality_−ε1/ε2_at_633_nm": 0.79, "colour_CIELAB": {"L*": 83, "a*": 1, "b*": 8, "C*": 8}, "sunlight_absorbed_by_an_opaque_piece_percent": 32, "daylight_through_a_10_nm_film_percent": 31, "width_of_hyperbolic_range_eV": 0.0, "absorption_of_a_small_sphere_in_water_um2_per_um3": {"400 to 700 nm": 21, "700 to 1350 nm": 3.9}, "mean_interband_ε2_from_800_to_2500_nm": 55}, "structure": {"cell": {"a": 5.564, "b": 14.807, "c": 7.138}, "sites": [["Mg", "8f", 0, 0.096, 0.407], ["Pt", "8e", 0.25, 0.4365, 0.25], ["Pt", "8f", 0, 0.175, 0.035], ["Al", "4a", 0, 0, 0], ["Al", "8e", 0.25, 0.2673, 0.25]], "relaxed_in": "r²SCAN", "starting_structure": "a calculated one from the Alexandria database"}, "ground_state": {"method": "r²SCAN", "program": "dft", "energy_above_hull_meV_per_atom": 69, "magnetic_order": "none"}, "notes_on_the_results": {"notes": ["The free electrons' plasma energy is 4.31 eV (3.8 along a, 3.9 along b and 5.1 along c). The plasmon is given for light polarised along c, where the crystal conducts best. That polarisation's ε₁ first rises through zero at 7.56 eV, but with an ε₂ of 3.7 that is too damped to count as a plasmon. With such a loss a zero counts only if its width is under a fifth of its energy, and this one's width is more than that energy. The lowest zero that is sharp, or has little loss, is the plasmon at 17.71 eV.", "For light polarised along c, the ε₂ of the transitions between bands is already over 1 at 0.3 eV, the lowest energy that is looked at, so no onset is given. A clear window, in which it stays under 1 just above the plasmon, is looked for only where the plasmon lies under 5 eV.", "At 633 nm, by axis, ε is −4.1 + 14i along a, −17 + 15i along b and −14 + 14i along c. Depending on the polarisation, it reflects 55% along a, 75% along b and 71% along c, a contrast of 20 points.", "The absorption of a small sphere of it in water has no strong, clear peak between 0.5 and 5 eV, but rises to 77 μm² per μm³ by 5 eV. The sphere's plasmon needs ε₁ near −3.5 and a small ε₂.", "From 7.13 eV to 8 eV, the highest that is looked at, ε₁ is negative for one polarisation and positive for another, and that is the widest of several such stretches. But to count as hyperbolic it has to be larger in size than ε₂ in both, and no such range is 0.05 eV wide. Within that stretch it comes nearest at 7.64 eV, where ε is 0.17 + 3.7i along a, −0.21 + 3.9i along b and 0.05 + 3.7i along c."]}, "run_times": {"this_property": ["r²SCAN single point with independent-particle optics (18 atoms, 216 k-points, 108-point k-mesh for the optics, 231 bands, k·p interpolation between the k-points): 35 s on 16 vCPUs (AMD EPYC)."]}}